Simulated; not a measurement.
{"title": "Selective deposition: the packing of a layer of AcOH [acetic acid] on bare Ru(0001)", "series": [{"series": "Selective deposition: a layer of AcOH [acetic acid] on each surface", "what_changes": "the surface"}, {"series": "Selective deposition: a layer of each inhibitor on bare Ru(0001)", "what_changes": "the inhibitor"}], "layer": "a layer of C₂H₃O₂ from AcOH, held by O–Ru bonds", "equation": "AcOH → C₂H₃O₂* + ½ H₂", "notation": "A star marks what is bound to the surface.", "method": {"slab": "The slab was cut from the bulk crystal, with 4 atomic layers. The lowest 2 are held at the bulk's places. Its pattern was then repeated in a wider cell. For this record DFT relaxed all but the 50 held atoms of the slab's 100 (Ru₁₀₀), in a periodic cell of 13.49 by 13.49 Å at 120° (1.57 nm²) that is 22.5 Å high.", "dft": "Plane-wave PAW DFT, with a cutoff of 540 eV (around which the plane waves fade out), a 2×2 mesh of k-points shifted from Γ by 0.5 and 0.5 of a step, Gaussian smearing of 0.2 eV and a dipole correction. Each gas is one molecule in a box, at the same cutoff. Structures were converged on r²SCAN+rVV10's own forces, nearly always to 0.04 eV/Å, and to 0.1 unless a doubt says otherwise, by our optimiser, in which a learned potential only chooses the next point. Each energy is then a single point with a search for lower electronic states, magnetic ones included. The values in optB88-vdW, rev-vdW-DF2 and RPBE are such single points on r²SCAN+rVV10's structures, and not those methods' own minima or saddles. RPBE has no dispersion term, so can put a state that dispersion binds, as it does a large adsorbed molecule, far too high.", "form": "Its form is the product of a first reaction on the clean face: scission of its O–H bond. Our rule on r²SCAN+rVV10's rates picked it as the likeliest to last, of the forms that were calculated. The hydrogen that it leaves on the face is taken to go as H₂, with no barrier calculated. The fragment may well go on to lose more, which this layer leaves out.", "search": "Molecules were added one at a time, from 1254 starts in all, which the potential PET-MAD (PET-MAD-S 1.6, learned from r²SCAN without spin), with D3(BJ) added, relaxed and ranked. The molecules could change their sites, and evenly spaced starts were tried too. The best were also annealed from 450 K with a second learned potential. At each listed coverage DFT took a few steps from the best few of each search, and relaxed the lowest. A lower packing may exist."}, "known_errors": ["This method's transition states missed our check against measurements: r²SCAN+rVV10 put 18 of 19, mostly of small molecules on silicon and metals, lower against the gas than experiments do, and was off by 0.38 eV on average (76% of their mean size, or 3.7 decades in a rate at 250 °C), and rev-vdW-DF2 by 0.30 eV (59%). A second check judged r²SCAN+rVV10's mean errors by pass marks that we fixed beforehand. Its measurements are mostly of small molecules, and its desorptions mostly of weakly bound ones, near 200 K. The 55 free-energy barriers to desorption from metals were 22% off, mostly too high, which passes, but is no better than guessing one value for all (rev-vdW-DF2 was 30% off, mostly too low, and misses). Without Au and Ag r²SCAN+rVV10's error is 32%, which would miss. The 31 on bare oxides and graphite were 18% off, which passes (rev-vdW-DF2 was 29% off, and misses). The 20 prefactors of desorption were 1.5 decades off, mostly too high, which only just passes, but is no better than guessing one value for all. The 16 free-energy barriers to a first reaction on metals were 26% off, mostly too low, which misses (rev-vdW-DF2 was 26% off, mostly too low, and misses). The 14 free-energy barriers to a layer's decomposition on metals were 51% off, mostly too high, which misses, and is no better than guessing one value for all (rev-vdW-DF2 was 50% off, and misses). The worst was four times too high, in a perfect layer that left its fragments no free site, and 3 more layers gave no value. The 10 chances that a precursor reacts at a collision were 4.2 decades off, too high in 8, which misses, and is no better than guessing one value for all (rev-vdW-DF2 was 4.0 decades off, too high in 8, and misses). About half of those references are our estimates from the dose that saturates a face, whereas the calculation is for its best site. The 12 chances that H₂ or CH₄ reacts at a collision with a metal were 1.6 decades off, too high in 12, which passes (rev-vdW-DF2 was 1.0 decades off, too high in 10, and passes). The 43 full layers' densities were 27% off, which misses. On metals the outcome was right for 42 of 43 molecules that react on heating, and 18 of 27 that leave whole, which misses. Another 5 of its slowest cases hadn't ended. No rate was checked for a precursor of Mo, Ru or Hf, on a native oxide, or for any precursor on a layer.", "Of 30 random early layers that were searched again, twice as hard and from another seed, 28 (nine on conductors) were compared in r²SCAN+rVV10, as the other two had since been given another form. The full layer's count changed in 10 (36%), by one molecule in seven and by two in three, so its density is rough. At the same coverage the mean energy of adding moved by 0.05 eV on average (4% of its mean size), either way. The first molecule's moved by over 0.1 eV in five, and by 0.69 eV (32%) at most.", "Every molecule takes one form, that of the first on the clean face, and counts only if it lies about as close to the face as that. Later reactions, such as further bonds to the face or cross-links, are left out, as are the barriers to adding each molecule. The cell holds a whole number of molecules, so the density comes in steps of 0.63 per nm². A real layer has disorder and gaps that so small a cell can't show.", "Energies are electronic ones, extrapolated to no smearing, with no zero-point, thermal or entropy terms and no spin–orbit coupling. They hold for this slab and coverage, and the slab's size wasn't varied for this case.", "These are calculated steps on ideal slabs, and no forecast of whether or where a film grows, even where the methods agree. A rule that we built on such steps called 22 of 50 published cases of selective deposition rightly (44%), where always saying “no selectivity” gets 25."], "coverages": {"about": "An energy of adding is the equation's, for each molecule that was added since the row before, and is negative where that is favourable. Heights are those of each molecule's top atom above the clean face's four highest heavy atoms. The hidden share and the widest opening (a circle's diameter) are of the molecules' van der Waals spheres, seen from straight above. The spacing is the mean distance to the nearest molecule's foot. Charges are Bader's, for each molecule's largest fragment. All but the energies are r²SCAN+rVV10's.", "in_order": [{"molecules": 0, "per_nm2": 0.0, "dipole_e_Å": 0.04, "work_function_eV": 5.14}, {"molecules": 1, "per_nm2": 0.6, "energy_of_adding_eV": {"r²SCAN+rVV10": -1.55, "rev-vdW-DF2": -1.35, "optB88-vdW": -1.44, "RPBE": -0.57}, "bonds_to_the_face": {"O–Ru": {"for_each_molecule": 2.0, "mean_Å": 2.09}}, "heights_Å": [4.6], "spacing_Å": 13.5, "hidden_share": 0.1, "widest_opening_Å": 11.1, "charge_e": -0.59, "dipole_e_Å": 0.4, "work_function_eV": 4.72}, {"molecules": 2, "per_nm2": 1.3, "bonds_to_the_face": {"O–Ru": {"for_each_molecule": 2.0, "mean_Å": 2.09}}, "heights_Å": [4.6, 4.6], "spacing_Å": 3.7, "hidden_share": 0.19, "widest_opening_Å": 9.4, "charge_e": -0.59, "dipole_e_Å": 0.68, "work_function_eV": 4.39}, {"molecules": 4, "per_nm2": 2.5, "bonds_to_the_face": {"O–Ru": {"for_each_molecule": 2.0, "mean_Å": 2.09}}, "heights_Å": [4.6, 4.6, 4.6, 4.6], "spacing_Å": 3.8, "hidden_share": 0.38, "widest_opening_Å": 6.8, "charge_e": -0.59, "dipole_e_Å": 1.09, "work_function_eV": 3.9}, {"molecules": 5, "per_nm2": 3.2, "bonds_to_the_face": {"O–Ru": {"for_each_molecule": 2.0, "mean_Å": 2.09}}, "heights_Å": [4.6, 4.6, 4.6, 4.6, 4.6], "spacing_Å": 3.7, "hidden_share": 0.48, "widest_opening_Å": 6.7, "charge_e": -0.59, "dipole_e_Å": 1.26, "work_function_eV": 3.7}, {"molecules": 7, "per_nm2": 4.4, "bonds_to_the_face": {"O–Ru": {"for_each_molecule": 2.0, "mean_Å": 2.09}}, "heights_Å": [4.5, 4.5, 4.5, 4.5, 4.6, 4.6, 4.6], "spacing_Å": 3.6, "hidden_share": 0.63, "widest_opening_Å": 5.3, "charge_e": -0.59, "dipole_e_Å": 1.48, "work_function_eV": 3.42}, {"molecules": 8, "per_nm2": 5.1, "bonds_to_the_face": {"O–Ru": {"for_each_molecule": 2.0, "mean_Å": 2.08}}, "heights_Å": [4.5, 4.5, 4.5, 4.5, 4.6, 4.6, 4.6, 4.6], "spacing_Å": 3.6, "hidden_share": 0.72, "widest_opening_Å": 3.8, "charge_e": -0.58, "dipole_e_Å": 1.59, "work_function_eV": 3.29}, {"molecules": 10, "per_nm2": 6.3, "bonds_to_the_face": {"O–Ru": {"for_each_molecule": 2.0, "mean_Å": 2.09}}, "heights_Å": [4.5, 4.5, 4.5, 4.6, 4.6, 4.6, 4.6, 4.6, 4.6, 4.6], "spacing_Å": 3.6, "hidden_share": 0.89, "widest_opening_Å": 2.4, "charge_e": -0.59, "dipole_e_Å": 1.76, "work_function_eV": 3.05}, {"molecules": 11, "per_nm2": 7.0, "bonds_to_the_face": {"O–Ru": {"for_each_molecule": 2.0, "mean_Å": 2.08}}, "heights_Å": [4.5, 4.5, 4.5, 4.5, 4.6, 4.6, 4.6, 4.6, 4.6, 4.6, 4.7], "spacing_Å": 3.5, "hidden_share": 0.93, "widest_opening_Å": 2.1, "charge_e": -0.57, "dipole_e_Å": 1.76, "work_function_eV": 3.06}, {"molecules": 12, "per_nm2": 7.6, "is": "the full layer", "bonds_to_the_face": {"O–Ru": {"for_each_molecule": 2.0, "mean_Å": 2.08}}, "heights_Å": [4.5, 4.5, 4.5, 4.5, 4.6, 4.6, 4.6, 4.6, 4.6, 4.6, 4.6, 4.6], "spacing_Å": 3.4, "hidden_share": 0.99, "widest_opening_Å": 0.4, "charge_e": -0.57, "dipole_e_Å": 1.8, "work_function_eV": 3.01}, {"molecules": 13, "per_nm2": 8.3, "is": "one more than the full layer", "bonds_to_the_face": {"O–Ru": {"for_each_molecule": 1.9, "mean_Å": 2.06}}, "heights_Å": [4.5, 4.5, 4.5, 4.5, 4.5, 4.5, 4.6, 4.6, 4.6, 4.6, 4.6, 4.6, 5.0], "spacing_Å": 3.4, "hidden_share": 1.0, "widest_opening_Å": 0.1, "charge_e": -0.56, "dipole_e_Å": 1.47, "work_function_eV": 3.39}]}, "full_layer": {"criterion": "By our own criterion the layer is full once further molecules would each gain over 1.2 eV less than the first, on average. That is, roughly and within bounds of our own, how much more weakly a molecule could bind and still be taken up and stay at 200 °C.", "molecules": 12, "per_nm2": 7.6, "count_by_each_method_among_the_listed_coverages": {"r²SCAN+rVV10": 12, "rev-vdW-DF2": 12, "optB88-vdW": 12, "RPBE": 10}}, "values": [{"quantity": "the energy of adding the first molecule", "eV": {"r²SCAN+rVV10": -1.55, "rev-vdW-DF2": -1.35, "optB88-vdW": -1.44, "RPBE": -0.57}, "agreement": "The slab's 3 methods with dispersion agree on the sign, and span 0.20 eV, or 13% of r²SCAN+rVV10's value. RPBE, without dispersion, has the same sign as r²SCAN+rVV10."}, {"quantity": "the mean energy of adding a molecule, up to the full layer", "eV": {"r²SCAN+rVV10": -1.67, "rev-vdW-DF2": -1.41, "optB88-vdW": -1.53, "RPBE": -0.14}, "agreement": "The slab's 3 methods with dispersion agree on the sign, and span 0.26 eV, or 16% of r²SCAN+rVV10's value. RPBE, without dispersion, has the same sign as r²SCAN+rVV10."}], "notes": ["On a 3×3 mesh of k-points, r²SCAN+rVV10 moves the first molecule's energy by +0.01 eV (1%).", "On a 3×3 mesh of k-points, r²SCAN+rVV10 moves the full layer's mean energy by +0.00 eV (0%).", "rev-vdW-DF2's values are less sure, since the program warned of the cell with 13 molecules (density in vacuum)."], "structure": {"about": "The full layer as r²SCAN+rVV10 relaxed it, in Å, without the hydrogens on carbon. The vacuum lies along +z.", "cell_in_the_plane": [[13.49, 0.0], [-6.74, 11.68]], "molecules": ["C 7.15 8.56 16.42; C 7.27 8.73 14.93; O 6.65 9.69 14.39; O 7.95 7.85 14.34", "C 11.62 4.41 16.44; C 11.55 4.34 14.94; O 12.03 5.34 14.34; O 11.01 3.34 14.40", "C -2.13 8.92 16.43; C -2.08 8.93 14.93; O -1.48 9.89 14.37; O -2.63 7.95 14.34", "C 14.87 3.11 16.43; C 14.87 3.11 14.93; O 13.75 3.10 14.35; O 15.99 3.14 14.35", "C 0.92 6.82 16.42; C 0.80 6.71 14.92; O 0.18 7.64 14.34; O 1.30 5.70 14.36", "C 5.01 1.79 16.42; C 4.85 1.88 14.93; O 5.34 2.89 14.36; O 4.23 0.94 14.36", "C 5.10 5.36 16.44; C 5.21 5.48 14.94; O 6.35 5.60 14.41; O 4.11 5.46 14.32", "C 0.88 11.33 16.43; C 0.79 11.29 14.94; O 0.22 12.25 14.36; O 1.28 10.28 14.36", "C 8.38 4.38 16.42; C 8.56 4.34 14.93; O 9.14 5.31 14.37; O 8.13 3.30 14.35", "C 10.94 0.86 16.43; C 10.90 0.82 14.93; O 9.77 0.85 14.37; O 12.02 0.75 14.34", "C 3.68 8.83 16.42; C 3.55 8.90 14.93; O 4.02 9.92 14.35; O 3.00 7.93 14.35", "C 2.01 -0.28 16.44; C 2.00 -0.35 14.94; O 2.58 -1.32 14.38; O 1.40 0.58 14.34"], "atoms_of_the_face_that_they_are_bonded_to": "Ru 12.14 0.78 12.29; Ru 9.49 0.80 12.30; Ru 6.78 0.75 12.30; Ru 4.07 0.79 12.29; Ru 1.35 0.75 12.28; Ru 10.82 3.14 12.31; Ru 8.10 3.12 12.30; Ru 5.39 3.09 12.29; Ru 2.68 3.12 12.29; Ru 0.04 3.11 12.29; Ru 9.40 5.44 12.31; Ru 6.68 5.47 12.30; Ru 4.04 5.45 12.27; Ru 1.33 5.48 12.29; Ru -1.37 5.45 12.28; Ru 8.08 7.79 12.28; Ru 2.73 7.80 12.28; Ru 0.02 7.77 12.29; Ru -2.69 7.80 12.29; Ru 6.73 10.08 12.30; Ru 4.05 10.10 12.28; Ru 1.34 10.13 12.29; Ru -1.37 10.09 12.31; Ru -4.06 10.14 12.30"}, "run_times": ["search for a layer's packing with the learned potential PET-MAD and D3(BJ), 14 runs (107 to 198 atoms): 163 to 1,165 s each on 32 vCPUs (AMD EPYC, Intel Xeon).", "r²SCAN+rVV10 relaxation, with the learned potential PET-MAD choosing the steps, 3 runs (100 to 177 atoms): 72 to 291 s each on 16 vCPUs (AMD EPYC).", "r²SCAN+rVV10 single point, with a search for lower electronic states, 13 runs (100 to 191 atoms): 1,345 to 2,760 s each on 16 vCPUs (AMD EPYC, Intel Xeon).", "anneals by molecular dynamics, and relaxations with a learned potential, and not DFT, 10 runs (107 to 191 atoms): 41 to 133 s each on one shared H100.", "r²SCAN+rVV10 start of a relaxation, with the learned potential PET-MAD choosing the steps, 49 runs (107 to 191 atoms): 125 to 402 s each on 16 vCPUs (AMD EPYC, Intel Xeon).", "r²SCAN+rVV10 relaxation of a molecule in the DFT code, with the learned potential PET-MAD choosing the steps, 2 runs (2 to 8 atoms): 11 to 28 s each on 8 vCPUs (AMD EPYC).", "r²SCAN+rVV10 single point of a molecule in the DFT code, with a search for lower electronic states, 2 runs (2 to 8 atoms): 20 to 28 s each on 8 vCPUs (AMD EPYC).", "search for a layer's weakest molecule with the learned potential PET-MAD and D3(BJ) (184 atoms): 221 s on 16 vCPUs (AMD EPYC).", "rev-vdW-DF2 single point, with a search for lower electronic states, 11 runs (100 to 191 atoms): 611 to 1,006 s each on 16 vCPUs (AMD EPYC, Intel Xeon).", "optB88-vdW single point, with a search for lower electronic states, 11 runs (100 to 191 atoms): 542 to 944 s each on 16 vCPUs (AMD EPYC).", "RPBE single point, with a search for lower electronic states, 11 runs (100 to 191 atoms): 520 to 996 s each on 16 vCPUs (AMD EPYC).", "rev-vdW-DF2 single point of a molecule in the DFT code, with a search for lower electronic states, 2 runs (2 to 8 atoms): 15 to 18 s each on 8 vCPUs (AMD EPYC).", "optB88-vdW single point of a molecule in the DFT code, with a search for lower electronic states, 2 runs (2 to 8 atoms): 16 s each on 8 vCPUs (AMD EPYC).", "RPBE single point of a molecule in the DFT code, with a search for lower electronic states, 2 runs (2 to 8 atoms): 9 to 12 s each on 8 vCPUs (AMD EPYC).", "r²SCAN+rVV10 single point, with a search for lower electronic states, 3 runs (100 to 184 atoms): 904 to 1,180 s each on 32 vCPUs (AMD EPYC)."]}